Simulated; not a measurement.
{"formula": "ScHf2Zn2", "space_group": "Cmcm", "property": "optical response and colour of a metal", "method": {"name": "r²SCAN", "program": "dft", "known_error": "In our tests on 21 metals, its reflectance near 633 nm missed the measured one by 4 percentage points in the median, but by 19 to 28 in copper, TiN and AuAl₂, and in an earlier test by 38 in VN."}, "notes": ["The spectrum is that of independent particles, without local fields or spin–orbit coupling. The free electrons' damping isn't calculated, but taken as 0.1 eV. The transitions between bands are smeared by 0.1 eV, and their lifetimes, which would smooth peaks and dips, are left out.", "A reflectance is a flat surface's at normal incidence, and the colour is that of its mirror reflection in daylight. They and ε are means over polarisations. The film is free-standing and has that mean ε, and the sunlight is AM1.5G. The sphere is far smaller than the wavelength, and a value for a range is a mean over photon energy.", "The lowest plasmon is taken as the first energy at which ε₁ rises through zero with an ε₂ under 2, or under 5 if that zero is sharp. The strongest peak of energy loss can lie far higher. Over 8 eV ε₁ often grazes zero, so the plasmon can be many eV wide, and another zero could have counted. Its energy hasn't been tested against measurement."], "structure": {"cell": {"a": 3.253, "b": 24.604, "c": 4.728}, "sites": [["Sc", "4c", 0, 0.1498, 0.25], ["Hf", "4c", 0, 0.7671, 0.25], ["Hf", "4c", 0, 0.9551, 0.25], ["Zn", "4c", 0, 0.3642, 0.25], ["Zn", "4c", 0, 0.5525, 0.25]], "relaxed_in": "r²SCAN", "starting_structure": "a calculated one from the Alexandria database"}, "values": {"unscreened_plasma_energy_of_free_electrons_eV": 2.46, "least_unscreened_plasma_energy_over_polarisations_eV": 1.44, "polarisation_of_plasmon_and_onset": "along a", "lowest_plasmon_eV": 15.3, "interband_onset_eV": null, "reflectance_percent": {"450 nm": 54, "550 nm": 54, "633 nm": 54, "650 nm": 54}, "permittivity_at_633_nm": {"ε1": 3.4, "ε2": 23}, "interband_ε2": {"0.5 eV": 48, "0.75 eV": 36, "1 eV": 34, "1.25 eV": 32, "1.5 eV": 27, "2 eV": 23, "3 eV": 15, "5 eV": 6.3}, "colour_CIELAB": {"L*": 78, "a*": 0, "b*": 0, "C*": 0}, "sunlight_absorbed_by_an_opaque_piece_percent": 44, "daylight_through_a_10_nm_film_percent": 21, "width_of_hyperbolic_range_eV": 0.0, "absorption_of_a_small_sphere_in_water_um2_per_um3": {"400 to 700 nm": 14, "700 to 1350 nm": 4.5}, "mean_interband_ε2_from_800_to_2500_nm": 35}, "ground_state": {"method": "r²SCAN", "program": "dft", "energy_above_hull_meV_per_atom": 60, "magnetic_order": "none"}, "notes_on_the_results": {"notes": ["The free electrons' plasma energy is 2.46 eV (3.2 along a, 1.4 along b and 2.4 along c). The plasmon is given for light polarised along a, where the crystal conducts best. That polarisation's ε₁ first rises through zero at 0.51 eV, but with an ε₂ of 29 that is too damped to count as a plasmon. The lowest zero that is sharp, or has little loss, is the plasmon at 15.30 eV.", "For light polarised along a, the ε₂ of the transitions between bands is already over 1 at 0.3 eV, the lowest energy that is looked at, so no onset is given. A clear window, in which it stays under 1 just above the plasmon, is looked for only where the plasmon lies under 5 eV.", "At 633 nm, depending on the polarisation, it reflects 54% along a, 51% along b and 55% along c, a contrast of 4 points.", "The absorption of a small sphere of it in water has no strong, clear peak between 0.5 and 5 eV, but rises to 73 μm² per μm³ by 5 eV. The sphere's plasmon needs ε₁ near −3.5 and a small ε₂.", "From 5.70 eV to 6.42 eV, ε₁ is negative for one polarisation and positive for another, and that is the widest of several such stretches. But to count as hyperbolic it has to be larger in size than ε₂ in both, and no such range is 0.05 eV wide. Within that stretch it comes nearest at 5.98 eV, where ε is 0.87 + 5.5i along a, −0.34 + 6.1i along b and −0.88 + 5.5i along c."]}, "run_times": {"this_property": ["r²SCAN single point with independent-particle optics (10 atoms, 405 k-points, 174 bands, k·p interpolation between the k-points): 2.6 min on 4 vCPUs (AMD EPYC)."]}}